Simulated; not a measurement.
{"reaction": "[Co(C₁₀H₁₂N₂O₈)(H₂O)]²⁻ ⇌ [Co(C₁₀H₁₂N₂O₈)(OH)]³⁻ + H⁺", "what": "Loss of a proton from Co(II) with 1 × ethylenediaminetetraacetate, at a net charge of −2", "ligand": {"name": "ethylenediaminetetraacetate", "as_a_neutral_molecule": "C₁₀H₁₆N₂O₈", "SMILES_without_its_movable_protons,_and_with_its_donors_numbered": "[O-:3]C(=[O:7])C[N:1](CC([O-:4])=[O:8])CC[N:2](CC([O-:5])=[O:9])CC([O-:6])=[O:10]"}, "about": "An equilibrium in water at 25 °C and infinite dilution, of the sort that decides what wet etches, cleans and polishes dissolve and keep in solution. A complex here has one central atom, and is given in its lowest form found, with whatever number of bound waters that has. Ions and ligands are crossed to fill series, so many of these species would really precipitate, polymerise or react further, or form too slowly to be seen, and none of that is considered.", "series": ["Loss of a proton from M(II) with 1 × ethylenediaminetetraacetate, at a net charge of −2", "Loss of a proton from Co(II) with 1 × L, at a net charge of −2", "Loss of a proton from Co(II) with n × ethylenediaminetetraacetate, at a net charge of +2 − 4n", "Loss of a proton from Co(II) with 1 × ethylenediaminetetraacetate, at a net charge of q"], "method": {"solvent": "There are two models of the water, both inside a continuum. The fuller one gives each solute 12 explicit outer waters, beyond any that are bound to its centre. The other has no outer waters. The continuum has no hydrogen bonds, and hydrates small or highly charged ions too weakly, so without outer waters a reaction that neutralises charge is often too favourable by many powers of ten.", "structures": "The learned potential OrbMol-v2, with a cheap continuum and corrections from DFT, searched the number of bound waters, the donors, the protons' places, the shape and the conformation. The lowest forms were then relaxed in B3LYP-D4 by PySCF, in C-PCM water with SMD's radii, with def2-SVP on H to F, def2-TZVP on heavier atoms (less the main groups' f functions), and diffuse functions on N, chalcogens and halogens. They were ranked by their free energy in ωB97M-V, the main method, less 8 kJ/mol for each bound water, which is our estimate of its gain from outer waters. The lowest was given outer waters, as were any close second and any likely form with one or two more bound waters, which may last only among outer ones. The lowest of those was then taken, by that method and the potential's vibrations, or by DFT's own where those were in doubt. It's used in every method. The model with no outer waters uses the form from which that cluster was begun, which needn't be its own lowest. Except under its clusters, a species is described below as it is with no outer waters.", "outer_waters": "The learned potential searched about 250 arrangements of the outer waters on that form, and B3LYP-D4 relaxed the whole of the likeliest cluster in which the solute keeps its protons and ligands. Its vibrations are from one-sided differences of DFT's forces, less the potential's estimate of their anharmonic error. A solute X has the chemical potential of X(H₂O)₁₂, less that of (H₂O)₁₂ at a twelfth of the liquid's concentration. One minimum so stands for the liquid's many arrangements. Bound waters may come off as it relaxes, which leaves more than 12 outer ones, and those further ones are subtracted at water's own chemical potential. The solute's conformation isn't searched again among the waters, so it may keep an inner hydrogen bond that they would really open. A free ligand, or an ion with only water's ligands, usually has the mean of two or three independent searches. Any CCSD(T) value with outer waters is ωB97M-V's, plus what CCSD(T) changes in the reaction without them, in which each proton is for this counted as H₃O⁺ less H₂O. There is none if a species has another form among the waters.", "free_energies": "All methods share the terms for nuclear motion: a rigid rotor with B3LYP-D4's unscaled harmonic vibrations, from differences of its forces, with Grimme's free-rotor entropy for modes under about 100 cm⁻¹. Small imaginary wavenumbers, which waters' nearly free turns often give, count as real. The terms include the spin's multiplicity and the symmetry number, which for a complex and its clusters is that of its donors on the nearest ideal polyhedron, halved if it's chiral and its ligand isn't. A linear complex has the whole molecule's, if that is larger. Other forms, conformers and orbital degeneracy aren't counted. Solutes are at 1 mol/L, and water is the pure liquid.", "stand_ins": "So it searched again, with a closed-shell element standing in for the centre, for the forms and outer waters of [Co(C₁₀H₁₂N₂O₈)(H₂O)]²⁻, and for the forms and outer waters of [Co(C₁₀H₁₂N₂O₈)(OH)]³⁻. DFT relaxed both results with the real element, and the second was taken if it was clearly lower or a new form.", "energies": "Final energies are single points by PySCF, in the def2-TZVPD basis with density fitting, in SMD's continuum of water at 25 °C, with SMD18's radii for Br and I and at least 2 Å for each metal. Elements past Kr have def2's scalar-relativistic core potentials, and there is no other relativity, no spin–orbit coupling and no counterpoise correction. The second continuum is C-PCM, with 1.2 times the van der Waals radii (1.32 Å for H, and at least 2.4 Å for metals) and no surface tensions. The values in a vacuum are on the same structures. There most ions with two or more negative charges don't bind their last electrons, which only the basis holds in. Open shells are unrestricted. Several fillings of the centre's open shell were tried where its levels lie close.", "water": "With outer waters, a water molecule's chemical potential is the step from (H₂O)₁₂ to (H₂O)₁₃, by the means of about 16 searches of each. Without them, it's that of one molecule in the continuum, at 55.34 mol/L.", "protons": "With outer waters, the proton's chemical potential is calculated, as the step from (H₂O)₁₂ to H⁺(H₂O)₁₂. Without them it isn't calculated: its hydration free energy is −1112.5 kJ/mol, which Tissandier and colleagues derived from measurements (as given by Kelly, Cramer and Truhlar, J. Phys. Chem. B 111, 408).", "properties": "Charges, spins and Wiberg's bond orders are of ωB97M-V's orbitals in SMD, in intrinsic atomic orbitals that are built on the free atoms' Hartree–Fock orbitals. The frontier levels are that calculation's too, where the lowest empty one is often a diffuse state, and the dipole is about the centre of mass.", "tests": "Of 464 species that were searched again with twice the starts, 13 came out over 14 kJ/mol lower with outer waters, which is 2.5 powers of ten in a constant, and 13 as much higher. The largest fall was 25 kJ/mol. Of 925 searches of outer waters on ions that had several, 1 ended over 25 kJ/mol above their middle one, or the lower of two. Such a stray is left out, but wouldn't be noticed in a complex with a ligand, which nearly always has only one. In 189 reactions with no outer waters, ωB97M-V/def2-QZVPPD was 2.9 kJ/mol from the main method on average (4.2% of their free energies' mean size). In 189 reactions with no outer waters, ωB97M-V by Psi4 was 0.9 kJ/mol from the main method on average (1.3% of their free energies' mean size).", "runs": "The runs below include those on rival forms, whose warnings needn't apply to the forms that are used."}, "results": [{"model": "with 12 outer waters", "equation": "[Co(C₁₀H₁₂N₂O₈)(H₂O)]²⁻ ⇌ [Co(C₁₀H₁₂N₂O₈)(OH)]³⁻ + H⁺", "known_error": "Against 183 pKa values of complexes and oxoacids that were measured, or follow from measured constants, ωB97M-V's values with 12 outer waters were 1.6 powers of ten off on average (26% of their mean size), with a mean error of −0.3. The other methods' average misses were: PBE0-D3(BJ) 2.2, r²SCAN-D4 2.6, CCSD(T) 2.1 (on 81). Between like-charged cases that differ only in the ion or the ligand, the 1548 changes were off by 55% of their measured mean size, and 90% of the 1221 of a power of ten or more had the right sign. Within one oxidation state, the 563 changes were off by 80% of their measured mean size, and 85% of the 362 of a power of ten or more had the right sign. The check of ωB97M-V, whose marks were 2 powers of ten, 50% and 85%, was missed. For the 5 with this case's charges, the mean error was −0.5, with a standard deviation of 1.5. For the 8 with this ion, the mean error was −1.2, with a standard deviation of 1.1. For the 13 with this ligand, the mean error was −0.3, with a standard deviation of 1.9.", "scatter": "Independent searches of one solute's outer waters scatter by about 6 kJ/mol, which here is a standard deviation of about 1.4 in the value.", "pKa": {"ωB97M-V": 14.5, "PBE0-D3(BJ)": 12.4, "r²SCAN-D4": 12.8}, "agreement": "The 3 methods agree in sign, and span 2.1, or 14% of ωB97M-V's value. They share the structures and the model of the water, whose errors aren't in that spread."}, {"model": "with no outer waters", "equation": "[Co(C₁₀H₁₂N₂O₈)(H₂O)]²⁻ ⇌ [Co(C₁₀H₁₂N₂O₈)(OH)]³⁻ + H⁺", "known_error": "Against 184 pKa values of complexes and oxoacids that were measured, or follow from measured constants, ωB97M-V's values with no outer waters were 3.7 powers of ten off on average (61% of their mean size), with a mean error of −1.6. The other methods' average misses were: PBE0-D3(BJ) 3.7, r²SCAN-D4 3.6, LC-ωPBE-D3(BJ) 3.8, CCSD(T) 4.3 (on 98). Between like-charged cases that differ only in the ion or the ligand, the 1583 changes were off by 91% of their measured mean size, and 87% of the 1256 of a power of ten or more had the right sign. Within one oxidation state, the 564 changes were off by 118% of their measured mean size, and 85% of the 363 of a power of ten or more had the right sign. The check of ωB97M-V, whose marks were 2 powers of ten, 50% and 85%, was missed. For the 5 with this case's charges, the mean error was +6.5, with a standard deviation of 2.2. For the 8 with this ion, the mean error was −1.5, with a standard deviation of 2.3. For the 13 with this ligand, the mean error was +0.3, with a standard deviation of 4.3.", "pKa": {"ωB97M-V": 17.1, "PBE0-D3(BJ)": 19.3, "r²SCAN-D4": 18.2, "LC-ωPBE-D3(BJ)": 18.9}, "agreement": "The 4 methods agree in sign, and span 2.2, or 13% of ωB97M-V's value. They share the structures and the model of the water, whose errors aren't in that spread.", "in_another_continuum": {"ωB97M-V in C-PCM": 20.6}}], "free_energy's_parts_kJ_per_mol": {"ωB97M-V energy in a vacuum": 1956.6, "ωB97M-V SMD solvation": -692.2, "the protons' cited hydration": -1112.5, "B3LYP-D4 nuclear motion, with spin and symmetry": -54.1, "total with no outer waters": 97.7, "ωB97M-V change to the model with outer waters": -14.8, "total with 12 outer waters": 83.0}, "species": [{"species": "[Co(C₁₀H₁₂N₂O₈)(H₂O)]²⁻", "spin": "quartet", "spins_tried": ["quartet"], "ωB97M-V_⟨S²⟩": 3.756, "coordination_number": 7, "shape": "capped trigonal prismatic", "opposite_each_other": ["carboxyl O of C₁₀H₁₂N₂O₈ and carboxyl O of C₁₀H₁₂N₂O₈"], "bonds_to_the_centre": [{"donor": "carboxyl O of C₁₀H₁₂N₂O₈", "B3LYP-D4_lengths_Å": [2.129, 2.135, 2.21, 2.26], "ωB97M-V_bond_orders": [0.17, 0.17, 0.14, 0.12]}, {"donor": "amine N of C₁₀H₁₂N₂O₈", "B3LYP-D4_lengths_Å": [2.264, 2.269], "ωB97M-V_bond_orders": [0.16, 0.16]}, {"donor": "H₂O", "B3LYP-D4_lengths_Å": [2.336], "ωB97M-V_bond_orders": [0.1]}], "ωB97M-V_charges_e": {"Co": 1.37, "C₁₀H₁₂N₂O₈": -3.4, "H₂O": 0.03}, "ωB97M-V_spin_on_the_centre": 2.76, "most_positive_proton": {"on": "O", "ωB97M-V_charge_e": 0.418, "B3LYP-D4_bond_length_Å": 0.97}, "ωB97M-V_levels_eV": {"highest filled": -8.765, "lowest empty": 0.927}, "ωB97M-V_dipole_D": 14.61, "ωB97M-V_SMD_solvation_energy_kJ_per_mol": -790.0, "B3LYP-D4_zero_point_energy_kJ_per_mol": 686.0, "symmetry_number": 2, "searched": {"relaxations by the learned potential": 1980, "constitutions ranked by DFT": 113, "forms that DFT began to relax": 30}, "other_forms": [{"form": "[Co(C₁₀H₁₂N₂O₈)]²⁻", "spin": "quartet", "shape": "octahedral", "donors": {"carboxyl O of C₁₀H₁₂N₂O₈": 4, "amine N of C₁₀H₁₂N₂O₈": 2}, "free_energy_above_it_with_no_outer_waters_kJ_per_mol": {"ωB97M-V": -10.0, "PBE0-D3(BJ)": -16.6, "r²SCAN-D4": -9.9, "LC-ωPBE-D3(BJ)": -20.5}}, {"form": "[Co(C₁₀H₁₂N₂O₈)(H₂O)]²⁻", "spin": "quartet", "shape": "octahedral", "donors": {"carboxyl O of C₁₀H₁₂N₂O₈": 3, "amine N of C₁₀H₁₂N₂O₈": 2, "H₂O": 1}, "free_energy_above_it_with_no_outer_waters_kJ_per_mol": {"ωB97M-V": 3.2, "PBE0-D3(BJ)": -4.4, "r²SCAN-D4": -1.4, "LC-ωPBE-D3(BJ)": -3.9}}], "B3LYP-D4_harmonic_wavenumbers_cm⁻¹": "41 43 47 66 71 87 92 103 116 126 152 170 173 184 194 204 209 214 226 255 256 280 294 328 353 375 377 393 442 442 454 485 499 532 542 581 588 590 627 661 714 720 737 740 847 883 934 939 940 942 974 982 992 1004 1022 1043 1073 1128 1134 1147 1204 1268 1272 1274 1282 1298 1306 1348 1351 1354 1360 1386 1415 1417 1421 1423 1428 1447 1450 1455 1457 1463 1474 1568 1597 1601 1605 1617 3020 3028 3032 3033 3047 3048 3100 3103 3105 3107 3109 3116 3721 3824", "B3LYP-D4_atoms_Å": "Co 0.000 0.000 0.000; O 1.752 0.205 1.412; C 2.251 1.369 1.495; O 3.023 1.765 2.397; C 1.830 2.361 0.407; N 1.333 1.661 -0.782; C 2.430 1.031 -1.528; C 2.038 -0.314 -2.140; O 1.056 -0.922 -1.610; O 2.729 -0.759 -3.084; C 0.516 2.521 -1.659; C -0.873 2.729 -1.085; N -1.540 1.441 -0.823; C -2.592 1.581 0.193; C -2.073 1.373 1.616; O -2.739 1.839 2.566; O -1.012 0.684 1.743; C -2.050 0.798 -2.037; C -2.275 -0.700 -1.808; O -1.635 -1.224 -0.846; O -3.042 -1.313 -2.585; H 1.026 2.978 0.836; H 2.669 3.038 0.166; H 2.828 1.701 -2.309; H 3.265 0.813 -0.846; H 1.005 3.498 -1.823; H 0.448 2.029 -2.639; H -1.472 3.354 -1.771; H -0.810 3.273 -0.132; H -3.107 2.553 0.114; H -3.358 0.805 0.041; H -2.980 1.271 -2.397; H -1.305 0.887 -2.842; O 0.268 -2.009 1.160; H 1.076 -1.716 1.615; H 0.554 -2.723 0.569", "forms_compared_with_outer_waters": {"about": "Each is from its own search, and as DFT left it. Their free energies are by ωB97M-V and the learned potential's vibrations, and are unsure by about 10 kJ/mol. ", "forms": [{"form": "[Co(C₁₀H₁₂N₂O₈)(H₂O)]²⁻", "spin": "quartet", "shape": "capped trigonal prismatic", "donors": {"carboxyl O of C₁₀H₁₂N₂O₈": 4, "amine N of C₁₀H₁₂N₂O₈": 2, "H₂O": 1}, "free_energy_kJ_per_mol": 0}, {"form": "[Co(C₁₀H₁₂N₂O₈)]²⁻", "spin": "quartet", "shape": "octahedral", "donors": {"carboxyl O of C₁₀H₁₂N₂O₈": 4, "amine N of C₁₀H₁₂N₂O₈": 2}, "free_energy_kJ_per_mol": 25}]}, "its_clusters_with_outer_waters": [{"hydrogen_bonds_given_to_the_outer_waters": 2, "hydrogen_bonds_taken_from_them": 12, "ωB97M-V_charge_on_them_e": -0.63, "B3LYP-D4_bonds_to_the_centre_Å": {"carboxyl O of C₁₀H₁₂N₂O₈": [2.113, 2.132, 2.271, 2.317], "amine N of C₁₀H₁₂N₂O₈": [2.281, 2.299], "H₂O": [2.213]}, "ωB97M-V_chemical_potential_less_that_with_no_outer_waters_kJ_per_mol": -50.5}], "the_first_cluster's_B3LYP-D4_atoms_Å": "Co 0.000 0.000 0.000; O 2.008 0.093 1.152; C 2.505 1.255 1.159; O 3.218 1.737 2.077; C 2.177 2.150 -0.028; N 1.419 1.437 -1.060; C 2.293 0.605 -1.895; C 1.577 -0.630 -2.432; O 0.578 -1.049 -1.764; O 2.020 -1.194 -3.457; C 0.615 2.362 -1.883; C -0.618 2.821 -1.126; N -1.426 1.665 -0.693; C -2.263 1.995 0.467; C -1.562 1.744 1.797; O -2.006 2.311 2.828; O -0.595 0.925 1.804; C -2.211 1.101 -1.797; C -2.548 -0.362 -1.550; O -2.007 -0.911 -0.547; O -3.306 -0.956 -2.359; H 1.579 2.984 0.363; H 3.108 2.588 -0.428; H 2.733 1.180 -2.726; H 3.128 0.225 -1.288; H 1.214 3.235 -2.195; H 0.322 1.832 -2.800; H -1.213 3.507 -1.755; H -0.327 3.385 -0.230; H -2.630 3.034 0.428; H -3.151 1.345 0.481; H -3.140 1.671 -1.978; H -1.628 1.141 -2.727; O -0.046 -1.913 1.113; H 0.727 -2.112 1.685; H -0.260 -2.733 0.602; O -3.994 0.204 -4.731; H -3.738 -0.208 -3.867; H -3.785 -0.469 -5.395; O 2.181 1.529 4.673; H 2.606 1.541 3.785; H 1.504 0.816 4.601; O -2.198 -2.156 2.983; H -2.391 -1.329 3.474; H -1.421 -1.955 2.420; O 0.180 -0.250 4.161; H -0.652 -0.250 4.668; H -0.076 0.178 3.305; O 0.216 3.480 4.234; H 0.865 2.772 4.455; H -0.528 3.022 3.789; O -1.059 -2.978 -2.791; H -0.426 -2.280 -2.486; H -1.924 -2.529 -2.766; O 2.359 4.426 2.617; H 1.545 4.194 3.114; H 2.751 3.553 2.403; O 4.049 -0.123 -4.941; H 4.290 -0.826 -5.561; H 3.320 -0.510 -4.393; O -0.954 -4.138 -0.239; H -0.981 -3.819 -1.172; H -1.855 -3.933 0.097; O -3.392 -2.975 0.610; H -2.966 -2.241 0.105; H -3.154 -2.747 1.536; O -2.602 0.189 4.537; H -3.399 0.344 5.064; H -2.457 1.013 4.016; O 2.072 -1.911 2.940; H 1.432 -1.536 3.579; H 2.249 -1.136 2.351"}, {"species": "[Co(C₁₀H₁₂N₂O₈)(OH)]³⁻", "spin": "quartet", "spins_tried": ["quartet"], "ωB97M-V_⟨S²⟩": 3.756, "coordination_number": 6, "shape": "distorted octahedral", "opposite_each_other": ["OH and amine N of C₁₀H₁₂N₂O₈", "carboxyl O of C₁₀H₁₂N₂O₈ and carboxyl O of C₁₀H₁₂N₂O₈"], "bonds_to_the_centre": [{"donor": "carboxyl O of C₁₀H₁₂N₂O₈", "B3LYP-D4_lengths_Å": [2.137, 2.159, 2.216], "ωB97M-V_bond_orders": [0.16, 0.16, 0.13]}, {"donor": "amine N of C₁₀H₁₂N₂O₈", "B3LYP-D4_lengths_Å": [2.234, 2.25], "ωB97M-V_bond_orders": [0.14, 0.15]}, {"donor": "OH", "B3LYP-D4_lengths_Å": [1.986], "ωB97M-V_bond_orders": [0.3]}], "ωB97M-V_charges_e": {"Co": 1.35, "C₁₀H₁₂N₂O₈": -3.53, "OH": -0.82}, "ωB97M-V_spin_on_the_centre": 2.75, "most_positive_proton": {"on": "O", "ωB97M-V_charge_e": 0.356, "B3LYP-D4_bond_length_Å": 0.967}, "ωB97M-V_levels_eV": {"highest filled": -8.202, "lowest empty": 0.978}, "ωB97M-V_dipole_D": 13.48, "ωB97M-V_SMD_solvation_energy_kJ_per_mol": -1482.2, "B3LYP-D4_zero_point_energy_kJ_per_mol": 653.2, "symmetry_number": 0.5, "searched": {"relaxations by the learned potential": 288, "constitutions ranked by DFT": 32, "forms that DFT began to relax": 18}, "B3LYP-D4_harmonic_wavenumbers_cm⁻¹": "30 42 50 57 70 80 92 103 117 135 140 168 174 182 192 208 222 238 241 280 280 287 330 343 357 376 398 415 440 452 509 536 572 576 590 596 611 617 652 696 719 739 756 816 868 905 933 936 938 975 978 990 998 1017 1034 1074 1130 1135 1144 1197 1256 1265 1275 1291 1303 1331 1336 1349 1352 1359 1386 1402 1415 1419 1421 1426 1438 1446 1451 1455 1462 1475 1574 1592 1599 1608 3027 3030 3043 3056 3059 3071 3101 3104 3106 3111 3120 3133 3816", "B3LYP-D4_atoms_Å": "Co 0.000 0.000 0.000; O 0.159 1.891 1.146; C 1.340 2.305 1.338; O 1.643 3.445 1.769; C 2.488 1.355 0.981; N 2.059 -0.047 0.906; C 2.894 -0.866 0.012; C 4.381 -1.097 0.360; O 4.906 -0.507 1.339; O 4.981 -1.892 -0.419; C 1.864 -0.632 2.250; C 0.954 -1.849 2.206; N -0.347 -1.537 1.584; C -0.925 -2.711 0.918; C -0.440 -2.872 -0.526; O -0.054 -1.818 -1.122; O -0.502 -4.007 -1.049; C -1.301 -0.905 2.498; C -2.374 -0.129 1.725; O -2.079 0.223 0.538; O -3.451 0.136 2.304; H 2.858 1.664 -0.009; H 3.311 1.505 1.697; H 2.867 -0.407 -0.988; H 2.432 -1.855 -0.100; H 1.417 0.142 2.889; H 2.825 -0.912 2.709; H 1.428 -2.646 1.617; H 0.820 -2.248 3.227; H -0.739 -3.637 1.487; H -2.018 -2.594 0.851; H -0.773 -0.174 3.129; H -1.779 -1.637 3.173; O 0.216 1.011 -1.696; H 0.308 1.959 -1.531", "its_clusters_with_outer_waters": [{"hydrogen_bonds_given_to_the_outer_waters": 0, "hydrogen_bonds_taken_from_them": 13, "ωB97M-V_charge_on_them_e": -0.97, "B3LYP-D4_bonds_to_the_centre_Å": {"carboxyl O of C₁₀H₁₂N₂O₈": [2.118, 2.148, 2.207], "amine N of C₁₀H₁₂N₂O₈": [2.199, 2.234], "OH": [2.004]}, "ωB97M-V_chemical_potential_less_that_with_no_outer_waters_kJ_per_mol": -72.4}], "the_first_cluster's_B3LYP-D4_atoms_Å": "Co 0.000 0.000 0.000; O -0.310 1.943 0.999; C 0.779 2.553 1.205; O 0.877 3.805 1.303; C 2.048 1.714 1.318; N 1.760 0.273 1.348; C 2.854 -0.548 0.812; C 4.200 -0.559 1.552; O 4.401 0.206 2.525; O 5.051 -1.377 1.080; C 1.263 -0.178 2.670; C 0.478 -1.477 2.563; N -0.638 -1.370 1.597; C -0.926 -2.660 0.955; C -0.028 -2.917 -0.254; O 0.417 -1.889 -0.862; O 0.189 -4.096 -0.608; C -1.845 -0.753 2.154; C -2.696 -0.101 1.063; O -2.145 0.098 -0.065; O -3.867 0.248 1.346; H 2.668 1.938 0.438; H 2.612 2.051 2.202; H 3.059 -0.221 -0.217; H 2.518 -1.589 0.733; H 0.619 0.615 3.073; H 2.092 -0.313 3.381; H 1.139 -2.285 2.222; H 0.108 -1.769 3.561; H -0.851 -3.499 1.666; H -1.956 -2.657 0.568; H -1.560 0.052 2.846; H -2.457 -1.472 2.726; O 0.485 0.954 -1.695; H 0.190 1.875 -1.672; O -4.657 0.485 3.956; H -4.354 0.368 3.022; H -4.012 1.096 4.342; O 6.826 0.170 3.815; H 7.268 -0.551 3.322; H 5.942 0.211 3.371; O 2.764 -4.979 0.259; H 1.881 -4.699 -0.053; H 3.385 -4.330 -0.152; O 2.877 0.729 -2.693; H 2.840 1.081 -3.594; H 1.945 0.869 -2.313; O -1.583 4.807 0.358; H -0.680 4.533 0.643; H -2.147 4.397 1.044; O 7.528 -1.903 2.002; H 6.605 -1.718 1.678; H 7.485 -2.792 2.384; O -2.521 2.939 2.310; H -1.734 2.549 1.860; H -3.246 2.333 2.086; O 3.281 4.996 1.816; H 2.412 4.562 1.629; H 3.110 5.943 1.708; O 4.461 -3.136 -0.923; H 3.813 -2.698 -1.529; H 4.651 -2.468 -0.218; O -2.567 2.617 -1.346; H -2.423 1.774 -0.867; H -2.166 3.308 -0.781; O 2.555 -2.024 -2.576; H 1.757 -2.041 -1.995; H 2.739 -1.061 -2.686; O -0.813 -0.409 -3.573; H -0.334 0.124 -2.869; H -0.823 -1.309 -3.216"}], "run_times": ["a search by a learned potential (OrbMol-v2, with a cheap continuum), with single points by B3LYP-D4 in C-PCM water in PySCF, 2 runs (45 atoms): 2,168 to 2,234 s each on 16 vCPUs (AMD EPYC).", "relaxation of the likeliest forms by B3LYP-D4 in C-PCM water, in PySCF, 5 runs (38 to 41 atoms): 2,163 to 6,220 s each on 32 vCPUs (AMD EPYC, Intel Xeon).", "a search by a learned potential (OrbMol-v2, with a cheap continuum), with single points and forces by B3LYP-D4 in C-PCM water in PySCF, 3 runs (42 to 47 atoms): 3,939 to 5,305 s each on 16 vCPUs (AMD EPYC, Intel Xeon).", "relaxation of the likeliest forms by B3LYP-D4 in C-PCM water, in PySCF, 2 runs (36 atoms): 741 to 7,682 s each on 16 vCPUs (AMD EPYC).", "a search by a learned potential (OrbMol-v2, with a cheap continuum and a closed-shell stand-in for the centre), with single points by B3LYP-D4 in C-PCM water in PySCF (45 atoms): 2,303 s on 16 vCPUs (Intel Xeon).", "a search by a learned potential (OrbMol-v2, with a cheap continuum and a closed-shell stand-in for the centre), with single points and forces by B3LYP-D4 in C-PCM water in PySCF, 3 runs (42 to 47 atoms): 4,462 to 4,662 s each on 16 vCPUs (AMD EPYC).", "a search by a learned potential (OrbMol-v2, with a cheap continuum), with single points by B3LYP-D4 in C-PCM water in PySCF (3 atoms): 18 s on 8 vCPUs (AMD EPYC).", "relaxation of the likeliest forms by B3LYP-D4 in C-PCM water, in PySCF (3 atoms): 17 s on 4 vCPUs (AMD EPYC).", "vibrations by B3LYP-D4 in C-PCM water, in PySCF (3 atoms): 5 s on 4 vCPUs (AMD EPYC).", "def2-TZVPD single points in PySCF, in four functionals in SMD water, and in ωB97M-V also in C-PCM and a vacuum (3 atoms): 11 s on 4 vCPUs (AMD EPYC).", "def2-TZVPD single points in PySCF, in four functionals in SMD water, and in ωB97M-V also in C-PCM and a vacuum, 10 runs (33 to 39 atoms): 1,107 to 2,286 s each on 16 vCPUs (AMD EPYC, Intel Xeon).", "vibrations by B3LYP-D4 in C-PCM water, in PySCF, 8 runs (33 to 36 atoms): 1,180 to 2,146 s each on 32 vCPUs (AMD EPYC, Intel Xeon).", "a search of outer waters by a learned potential (OrbMol-v2, with a cheap continuum), 3 runs (69 to 72 atoms): 1,814 to 2,218 s each on 32 vCPUs (AMD EPYC).", "relaxation with outer waters by B3LYP-D4 in C-PCM water, in PySCF, 6 runs (69 to 72 atoms): 2,832 to 10,085 s each on 32 vCPUs (AMD EPYC, Intel Xeon).", "a search of outer waters by a learned potential (OrbMol-v2, with a cheap continuum), with a closed-shell stand-in for the centre, 3 runs (69 to 72 atoms): 1,840 to 3,084 s each on 32 vCPUs (AMD EPYC).", "def2-TZVPD single points in PySCF, in three functionals in SMD water, 3 runs (69 to 72 atoms): 1,885 to 2,370 s each on 60 vCPUs (Intel Xeon).", "vibrations with outer waters by B3LYP-D4 in C-PCM water, in PySCF, 18 runs (71 to 72 atoms): 3,310 to 5,565 s each on 32 vCPUs (AMD EPYC, Intel Xeon).", "a search for forms with more bound waters by a learned potential (OrbMol-v2, with a cheap continuum), with single points by B3LYP-D4 in C-PCM water in PySCF (38 atoms): 353 s on 16 vCPUs (AMD EPYC)."]}